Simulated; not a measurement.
{"formula": "BaMg(CO3)2", "space_group": "R-3m", "property": "band gap", "method": {"name": "HSE06, without phonons or spin–orbit coupling, but for the values that name the coupling", "program": "dft"}, "notes": ["Coordinates of k are in the reciprocal axes of the conventional cell."], "values": {"band_gap_eV": 6.04, "gap_type": "indirect", "valence_top_at": "Γ", "conduction_bottom_at": "zone-boundary point k = (0, 0, 1.5)", "least_direct_gap_eV": 6.15, "least_direct_gap_at": "zone-boundary point k = (0, 0, 1.5)", "band_gap_with_spin_orbit_eV": 6.05}, "structure": {"cell": {"a": 5.035, "c": 16.57}, "sites": [["Ba", "3a", 0, 0, 0], ["Mg", "3b", 0, 0, 0.5], ["C", "6c", 0, 0, 0.2404], ["O", "18h", 0.147, 0.853, 0.2426]], "relaxed_in": "r²SCAN", "starting_structure": "a calculated one from the Materials Project"}, "ground_state": {"method": "r²SCAN", "program": "dft", "energy_above_hull_meV_per_atom": 2, "band_gap_eV": 4.74, "magnetic_order": "none"}, "notes_on_the_results": {"notes": ["The gap with spin–orbit coupling is HSE06's, plus the 0.01 eV that the coupling adds to the gap in r²SCAN on this structure."], "on_the_method": {"known_error": "In our tests on 19 crystals other than halides to which it gave over 6 eV, HSE06 missed the measured gap, mostly an edge of absorption, by 0.65 eV on average, and was usually too narrow."}}, "run_times": {"this_property": ["HSE06 single point (10 atoms, 50 k-points): 7 s on 16 vCPUs (AMD EPYC).", "r²SCAN+SOC single point with band energies (10 atoms, 108 k-points, with a search for the band edges): 16 s on 16 vCPUs (AMD EPYC).", "Together these used 6.1 vCPU-minutes.", "Of these, the runs added for a study of the band edges with spin–orbit coupling used 4.3 vCPU-minutes."]}}